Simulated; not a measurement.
{"formula": "Ac2CdN2Br2", "space_group": "C2/m", "property": "Bader charges", "method": {"name": "r²SCAN+rVV10, with Bader's analysis of the density", "program": "our DFT code", "known_error": "In our tests on over 100 crystals, our DFT code's and VASP's mean charges of an element differed by 0.01 e in the median, and by about 0.3 e at most, in perchlorates, where our DFT code's match a calculation with all the electrons."}, "notes": ["A Bader charge is not an oxidation state: in a salt it's usually smaller, and in an alloy it also counts how the atoms share the space.", "Our own script averages the atoms' charges, and gives any maximum of the density on a bond between two like atoms of a non-metal or metalloid to those atoms.", "The values leave out spin–orbit coupling.", "The remaining notes are on the crystal's structure and ground state.", "The gap in r²SCAN+rVV10 is typically 20 to 30% too narrow, by our tests."], "structure": {"cell": {"a": 12.157, "b": 4.095, "c": 8.272, "beta": 121.5}, "sites": [["Cd", "2a", 0, 0, 0], ["Ac", "4i", 0.1954, 0, 0.7738], ["N", "4i", 0.1871, 0, 0.0665], ["Br", "4i", 0.4191, 0, 0.6276]], "relaxed_in": "r²SCAN+rVV10", "starting_structure": "a calculated one from the Alexandria database"}, "values": {"mean_charges_e": {"Cd": 0.85, "Ac": 2.06, "N": -1.68, "Br": -0.8}, "mean_basin_volumes_Å3": {"Cd": 21.1, "Ac": 25.1, "N": 16.9, "Br": 35.2}}, "ground_state": {"method": "r²SCAN+rVV10", "program": "our DFT code", "energy_above_hull_meV_per_atom": 12, "magnetic_order": "none"}, "run_times": {"this_property": ["Our DFT code, r²SCAN+rVV10 single point with Bader charges (7 atoms, 216 k-points): 39 s on 4 vCPUs (Intel Xeon)."]}}